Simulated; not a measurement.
{"step": "CCHCHC* → CHCHC* + C*", "covered_by": "O*, 4 in the cell, or 3.9 a nm²", "face": "Ir(111)", "about": "Part of a network of reactions for the thermal atomic layer deposition of Ir on itself. The slab was cut from the crystal at rev-vdW-DF2's lattice (a = 3.859 Å), and is 11.1 Å thick, with its lowest 67% of atoms held. In rev-vdW-DF2's tests of this slab with Cl, CO and an adatom, a finer k-mesh than the energies' moved an energy of adsorption by up to 0.02 eV (1.0%), a wider cell (where the site was the same) by 0.05 eV (2.3%), and more held layers by 0.06 eV (2.9%), where the percentages are of those energies' mean size.", "method": "Plane-wave PAW DFT in our DFT code. rev-vdW-DF2 made the structures and vibrations, from starts that learned potentials proposed, and r²SCAN+rVV10, optB88-vdW and RPBE are single points on those structures. optB88-vdW is close kin to rev-vdW-DF2, so their agreement shows little. RPBE has no dispersion, so it binds large fragments too weakly, to the slab and to each other. A star marks what is adsorbed. Energies are electronic, with no zero-point energy unless they say so. PET-MAD ran with D3 dispersion. The slab is Ir96, with its lowest 64 atoms held, in a cell of 1.03 nm² by 27.5 Å, with a dipole correction. Its k-mesh is 2×2 shifted for structures and 3×3 shifted for energies, which are extrapolated from a Gaussian smearing of 0.2 eV. Each energy had a search for lower electronic states. rev-vdW-DF2's also tested for a magnet, and the other methods have spin only where it found one. In a bond or a structure the slab's atoms are marked (s) and the layer's (l), and z is from the slab's highest atom under the layer alone. Atoms count as bonded within 1.22 times the sum of their covalent radii plus 0.1 Å, and hollows of different stacking aren't told apart. Wavenumbers are with the slab held still, so by the reduced mass the stretch of a bond to one of its atoms is too low, by up to about half where that atom is much the lighter. The layer is held still too, so the stretch of a heavy atom's bond to one of its light atoms can be several times too low. The layer's copies are spectators, and whatever the equation names is added to them. Every structure has that same count, which stay whole on the slab but are arranged anew, and its energy is taken against the layer alone, as its own search arranged it, which needn't be the lowest way. What is added can squeeze the spectators into the rest of a small cell, which can cost more than on a wide face at this coverage. Only a metal atom that is added, bare or in a complex, may bond to spectators, and not if one of its ligands is their like. Any other bond to one counts as another species, and so as another step. Whether such a layer would form, or last at a process's temperature, isn't tested here. Each reactant and product is at its lowest found, in a cell of its own with the whole layer.", "the_layer_alone_in_rev-vdW-DF2": {"copies_by_their_bonds": {"O to 3 Ir": 4}}, "search": "The learned potential PET-MAD began 18 scans and 40 guesses with the bonds half made, tried tops in 64 further arrangements of the spectators, and refined the lowest. DFT tried 3 of its lowest paths, and a lower one may exist. Moves between sites, of the spectators too, are taken to be faster than the step.", "known_errors": ["Against 15 barriers of small molecules on Ru, Rh, Ir and NiAl, derived from measurements (three are those of functionals that match molecular beams, one of them RPBE), the mean absolute error was 0.41 eV (46% of the mean size) in rev-vdW-DF2, 0.50 (55%) in r²SCAN+rVV10, 0.35 (39%) in optB88-vdW and 0.16 (18%) in RPBE. On average rev-vdW-DF2 put the 7 from the gas 0.56 eV (77%) too low, the 5 splittings on the surface 0.29 eV (31%) too low and the 3 recombinations 0.28 eV (22%) too high. In rev-vdW-DF2, 29 differences between them of over 0.2 eV (0.87 on average) were 58% off, and 86% had the right sign. So rev-vdW-DF2 missed our pass mark (0.2 eV and 25%, with differences under 50% off and 85% right in sign). RPBE met it. Trends between faces are barely tested. No measured case had a halogen, a precursor or a large ligand, or was on Mo or a silicide.", "That check is of clean faces. Among spectators only two values were checked, water's binding among O on Ru and CO's barrier to burning among O on Rh (with 0.44 of a layer, against the measured 0.5), and the mean absolute error was 0.18 eV (20% of the mean size) in rev-vdW-DF2, 0.33 (37%) in r²SCAN+rVV10, 0.18 (21%) in optB88-vdW and 0.27 (30%) in RPBE. These are too few for a pass.", "A lower arrangement may exist. A fragment that is no step's reactant has seldom had such a start.", "Of 161 random states and tops on covered faces, a search twice as long from another seed found one lower by over 0.1 eV for 29 (18%), by 1.12 eV at most, and only a higher one for 25. It found one for 1 of the 2 that had none.", "In 14 random cases with no spin in the narrower cells, VASP's r²SCAN+rVV10 gave the saddles' heights over their two ends within 0.008 eV of this program's on average (1.0% of their mean size), and 0.04 eV at worst."], "outcome": "The top is a saddle that was converged on DFT's forces, with a negative curvature along its mode. DFT relaxations from its two sides gave the structures before and after it. Those could stop at 0.05 eV/Å, so either may be a shelf and no true minimum.", "top_above_the_reactants_eV": {"covered": {"rev-vdW-DF2": 1.72, "r²SCAN+rVV10": 1.77, "optB88-vdW": 1.72, "RPBE": 1.75, "range": "0.05 eV, 3% of their mean size (0.05 eV without RPBE)"}, "clean": {"rev-vdW-DF2": 1.65, "r²SCAN+rVV10": 1.69, "optB88-vdW": 1.65, "RPBE": 1.69}}, "top_above_the_products_eV": {"covered": {"rev-vdW-DF2": 0.84, "r²SCAN+rVV10": 1.01, "optB88-vdW": 0.86, "RPBE": 0.83, "range": "0.18 eV, 20% of their mean size (0.17 eV without RPBE)"}, "clean": {"rev-vdW-DF2": 1.12, "r²SCAN+rVV10": 1.27, "optB88-vdW": 1.12, "RPBE": 1.12}}, "reaction_energy_eV": {"covered": {"rev-vdW-DF2": 0.88, "r²SCAN+rVV10": 0.76, "optB88-vdW": 0.86, "RPBE": 0.92, "range": "0.16 eV, 19% of their mean size (0.12 eV without RPBE)", "signs": "agree"}, "clean": {"rev-vdW-DF2": 0.53, "r²SCAN+rVV10": 0.42, "optB88-vdW": 0.54, "RPBE": 0.57}}, "rise_of_the_top_from_the_clean_face_eV": {"rev-vdW-DF2": 0.53, "r²SCAN+rVV10": 0.51, "optB88-vdW": 0.52, "RPBE": 0.59, "range": "0.08 eV, 15% of their mean size (0.02 eV without RPBE)", "signs": "agree"}, "rates": {"about": "By transition-state theory, at kT/h over the highest in free energy of the top and the two sides, with no tunnelling, diffusion or count of equivalent paths. Where two fragments meet, a constant is per site, and is to be multiplied by both coverages. The adsorbate's atoms vibrate harmonically on a rigid slab, with imaginary modes and those under 50 cm⁻¹ raised to that, which understates the entropy of what is loosely bound. They leave out the layer's own vibrations and the entropy of its arrangements.", "°C": [200, 300, 400], "forward": {"rev-vdW-DF2_zero_point_change_to_the_top_eV": -0.07, "rev-vdW-DF2_prefactor_over_the_top_at_300_°C_per_s": "9.0e+12", "log10_rate_constant_per_s": {"rev-vdW-DF2": [-4.7, -1.5, 0.7], "r²SCAN+rVV10": [-5.2, -2.0, 0.3], "optB88-vdW": [-4.7, -1.5, 0.7], "RPBE": [-5.0, -1.8, 0.5], "range": [0.5, 0.5, 0.4], "range_without_RPBE": [0.5, 0.5, 0.4]}}, "backward": {"rev-vdW-DF2_zero_point_change_to_the_top_eV": -0.03, "rev-vdW-DF2_prefactor_over_the_top_at_300_°C_per_s": "7.5e+12", "log10_rate_constant_per_s": {"rev-vdW-DF2": [4.2, 5.8, 6.8], "r²SCAN+rVV10": [2.5, 4.3, 5.6], "optB88-vdW": [4.0, 5.6, 6.7], "RPBE": [4.3, 5.9, 6.9], "range": [1.8, 1.6, 1.3], "range_without_RPBE": [1.7, 1.5, 1.2]}}}, "in_rev-vdW-DF2": {"apart": {"CCHCHC*": "C to 3 Ir (×2); C to 1 Ir (×2)", "C*": "C to 3 Ir", "CHCHC*": "C to 3 Ir; C to 1 Ir; C to 2 Ir"}, "along_the_path": {"before": {"eV_against_the_top_on_the_structures_mesh": -1.75, "parting_C4–C6_Å": 1.43, "bonded": "C to 3 Ir (×2); C to 1 Ir (×2)"}, "top": {"eV_against_the_top_on_the_structures_mesh": 0.0, "parting_C4–C6_Å": 2.15, "bonded": "C to 3 Ir (×2); C to 1 Ir (×2)"}, "after": {"eV_against_the_top_on_the_structures_mesh": -0.38, "parting_C4–C6_Å": 2.66, "bonded": "C to 3 Ir (×2); C to 1 Ir; C to 2 Ir"}}, "at_the_top": {"bonds_to_the_slab_Å": {"C1–Ir(s)": [1.98, 2.01, 2.09], "C2–Ir(s)": [2.26], "C4–Ir(s)": [2.08], "C6–Ir(s)": [1.93, 1.99, 2.02]}, "own_bonds_Å": {"C1–C2": 1.45, "C2–H3": 1.09, "C2–C4": 1.42, "C4–H5": 1.1}, "bader_charge_e": -0.75, "bader_charges_e": {"C1": -0.37, "C2": -0.04, "H3": 0.09, "C4": -0.12, "H5": 0.1, "C6": -0.41}, "work_function_eV": {"the_layer_alone": 6.01, "with_it": 5.41}, "wavenumbers_cm-1": "409i 256 302 419 438 503 508 534 567 696 753 875 1043 1127 1193 1291 3039 3060", "to_the_nearest_spectators_Å": ["C4–O(l) 3.91", "C6–O(l) 4.11", "C6–O(l) 4.14"], "structure_Å": "C1 0.00 0.00 1.21; C2 -0.71 -0.87 2.12; H3 -1.30 -0.47 2.95; C4 -0.58 -2.27 1.94; H5 -1.01 -2.94 2.69; C6 1.43 -2.36 1.18; Ir(s) 1.43 -0.74 0.02; Ir(s) -0.03 1.58 0.02; Ir(s) -1.51 -0.80 0.00; Ir(s) -0.08 -3.17 0.13; Ir(s) 2.73 -3.16 0.01; O(l) -4.07 -3.91 1.31; O(l) 5.45 -1.48 1.31; O(l) 2.69 -6.30 1.32"}}, "run_times": ["a search for a fragment's layers with the learned potential PET-MAD (114 atoms): 1,346 s on 16 vCPUs (AMD EPYC).", "anneals by molecular dynamics, and relaxations with a learned potential, and not DFT (100 atoms): 142 s on one shared H100.", "relaxations with a learned potential, and not DFT (100 atoms): 1 s on one shared H100.", "rev-vdW-DF2 relaxation of a slab in our DFT code, 4 runs (100 atoms): 65 to 93 s each on 16 vCPUs (AMD EPYC).", "rev-vdW-DF2 single point on a slab in our DFT code, with a search for lower electronic states, 3 runs (100 to 106 atoms): 51 to 615 s each on 16 vCPUs (AMD EPYC).", "a search for a fragment's poses with the learned potential PET-MAD (102 atoms): 221 s on 16 vCPUs (AMD EPYC).", "a search for a step's saddles with the learned potential PET-MAD, 2 runs (102 to 106 atoms): 492 to 982 s each on 16 vCPUs (AMD EPYC, Intel Xeon).", "a search for a fragment's poses among spectators with the learned potential PET-MAD (106 atoms): 374 s on 16 vCPUs (AMD EPYC).", "rev-vdW-DF2 search for a saddle and its ends in our DFT code, with the learned potential PET-MAD choosing the steps (106 atoms): 1,166 s on 16 vCPUs (AMD EPYC).", "r²SCAN+rVV10 single point on a slab in our DFT code, with a search for lower electronic states, 2 runs (100 to 106 atoms): 220 to 481 s each on 16 vCPUs (AMD EPYC, Intel Xeon).", "optB88-vdW single point on a slab in our DFT code, with a search for lower electronic states, 2 runs (100 to 106 atoms): 72 to 107 s each on 16 vCPUs (AMD EPYC).", "RPBE single point on a slab in our DFT code, with a search for lower electronic states, 2 runs (100 to 106 atoms): 43 to 79 s each on 16 vCPUs (AMD EPYC).", "rev-vdW-DF2 force constants of an adsorbate by finite differences in our DFT code (106 atoms): 1,862 s on 16 vCPUs (Intel Xeon)."]}